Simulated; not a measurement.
{"film": "amorphous In–Ga–Zn oxide (In:Ga:Zn = 2:1:3)", "defect": "one H in an oxygen vacancy", "method": "Plane-wave PAW DFT in VASP 6.6.1, with the potentials In_d, Ga_d_GW, Zn, O and H, at 450 eV, in a periodic amorphous cell of about 72 metal atoms, made self-consistent at the one k-point (¼, ¼, ¼). Each run begins with a rough one in PBEsol, which in a charged cell gives a BRMIX warning, as it starts from neutral atoms. Every run is a single point at a structure that r²SCAN relaxed in our DFT code, in a cell that a learned potential had quenched. A defect's structure is a minimum from a search about one site. It needn't be the lowest there, nor its charge the stable one. The cell has one defect for about 100 O, and a uniform background cancels any charge. Its O are matched to the perfect film's by the least movement, which also names any vacant site, and a distance from the defect is from the nearest of that site and its H. r²SCAN and LAK are meta-GGAs, and HSE06 is a screened hybrid. A shift is a core electron's binding energy, as XPS sees it, less its element's mean in the perfect cell. An initial-state shift has no hole, and is that of the depth of r²SCAN's 1s level, for the metals too. A shift with the hole comes from the cost in total energy of taking an electron from one atom's O 1s, In 3d, Ga 2p or Zn 2p shell and out of the cell, while the valence electrons relax, without spin, and the atoms and the other core electrons are held. That cost less the 1s level's depth is set against its mean over eight O, or two atoms of that metal, drawn at random from the perfect cell, and the difference is added to the initial-state shift. A defect's cell is aligned with the perfect one on the levels of the half of the atoms that lie furthest from the defect. The atoms described are any hydroxyl's O, the nearest metal to any H on metal and, where electrons are trapped, the nearby metal or pair of metals whose spheres gain most s electrons in r²SCAN. Beside an H, those must also match the metals that hold the electrons in our DFT code. If that leaves no O or no metal, the most changed one is added, which is that within 4 Å whose 1s level the defect moves most, up or down. In, Ga and Zn count as bonded to O within 2.65, 2.35 and 2.5 Å, and to H within 2.45, 2.2 and 2.25, and H to O within 1.3.", "film's_making": "The film is modelled by 7 cubic, periodic and stoichiometric cells of 162 atoms, with no surface and no hydrogen of their own. A learned potential cooled each from a melt, at 10 K/ps from 1,900 to 700 K, at no pressure. 3 more of this film's cells were dropped for beginning to crystallise. r²SCAN relaxed the cells to zero pressure, though a cube keeps a shear stress of about 1 GPa, and aged them: it put a vacancy (neutral, and +2) or a proton at each O, or a hydride beside each metal atom, relaxed, undid that and relaxed again, and kept any form that was over 0.04 eV lower with no O–O or metal–metal bond. A wider search can still find lower ones. A sputtered or ALD film isn't made so, and its structure may differ.", "known_errors": "An initial-state shift can have the wrong sign beside a defect: in our first 450 or so defects, r²SCAN's hole added 0.4 to 1.0 eV at a hydroxyl, and took 0.3 to 1.0 eV from a metal with trapped electrons, 0.2 ± 0.1 from a hydride's metal and 0.1 ± 0.2 from an O beside a vacancy. Beside a charged defect that was alone, with no free carriers, the shifts would be roughly 0.2 eV higher for each positive charge and lower for each negative one, which can be 100% of them, and that isn't added. The few drawn atoms leave the zero of the shifts with a hole unsure by about 0.04 eV, or 8% of a shift of 0.5 eV. In five defects' cells, a cutoff of 600 eV or four k-points moved r²SCAN's shifts by at most 0.01 eV, or 2% of their mean size. Between gases, such shifts were within about 5% of those of PySCF with all electrons, though each metal had only two or three gases. No larger cell was tried, and no second code has repeated a film.", "lab_check": "Against hydroxyls' measured O 1s shifts in eight crystalline hydroxides and oxyhydroxides, r²SCAN's were 14% (0.16 eV) off on average, mostly too small, which passes our bar of 25%. LAK's and HSE06's were 12% off. In amorphous InGaZnO₄, ZnGa₂O₄ and ZnAl₂O₄, seven separations of O 1s from a metal's line, less the same in that metal's own oxide, were 92% (0.23 eV) off in r²SCAN, which misses that bar, though the sources themselves scatter by 0.1 to 0.3 eV. The shifts of metal–metal bonds in GaSe and InSe had the right sign and were 33% too small, but are too few for a test. No shift at a vacancy or a hydride was checked.", "series": "XPS shifts: single H atoms in oxygen vacancies in amorphous In–Ga–Zn oxide (In:Ga:Zn = 2:1:3)", "cell": {"name": "cell 3, site 151", "atoms_with_no_defect": "In24 Ga12 Zn36 O90", "side_Å": 12.69, "film's_density_g/cm³": 6.06}, "charge": "+1", "hydrogen_is": "H on metal", "metals_about_the_vacant_site_in_the_perfect_film": "In3", "atoms_within_4_Å_of_the_defect_or_described_below,_by_their_numbers_in_this_cell,_xyz_in_Å": "the vacant site: -0.42 -0.28 0.00; H 161: 0.00 0.00 0.00; In 12: -0.36 1.85 0.02; In 21: 1.38 -1.28 0.89; O 110: 0.23 -2.71 -0.26; In 16: -0.58 -1.86 -2.10; O 77: 1.75 0.50 1.95; Ga 28: -2.74 -0.18 1.35; O 86: -2.40 1.59 0.74; O 141: 0.03 1.80 -2.28; O 147: -2.21 -2.03 1.70; O 78: 1.35 -1.12 -2.59; O 115: -3.53 -0.45 -0.35; Ga 25: -1.36 -3.29 0.58; O 127: -1.62 0.22 2.98; Zn 56: 0.26 1.01 3.18; O 130: -0.31 2.57 2.12; O 148: -2.18 -2.96 -1.07; O 158: 1.46 3.10 -0.13; O 152: 0.73 -2.29 2.59; O 79: -1.82 -0.63 -3.18; Zn 52: -0.92 -1.69 3.21; In 1: 1.74 0.85 -3.02; Zn 48: -3.73 1.47 -0.74; O 120: 3.34 -1.84 0.41; O 76: 3.31 1.07 -1.70; Zn 60: -1.44 1.23 -3.51; O 90: -1.09 3.76 -0.79", "atoms": [{"line": "O 1s of atom 110", "is": "the most changed O within 4 Å", "neighbours_(and_how_many_O_each_metal_has)": "Ga at 1.89 Å (4 O), In at 2.16 Å (4 O), In at 2.19 Å (5 O), In at 2.44 Å (5 O)", "from_the_defect_Å": 2.53, "in_the_perfect_film": "Ga at 1.87 Å (4 O), In at 2.22 Å (5 O), In at 2.22 Å (5 O), In at 2.23 Å (6 O)", "moved_from_there_Å": 0.22, "initial-state_shift_in_r²SCAN_eV": 0.41, "of_which_the_change_from_the_perfect_film_eV": 0.45, "shift_with_the_hole_eV": {"r²SCAN": 0.21, "LAK": 0.22, "HSE06": 0.24}}, {"line": "In 3d of atom 12", "is": "the nearest metal to an H on metal", "neighbours": "O at 2.18, 2.20, 2.21, 2.23 and 2.33 Å; H at 1.89 Å; nearest metal Zn at 2.99 Å", "from_the_defect_Å": 1.89, "in_the_perfect_film": "O at 2.10, 2.19, 2.21, 2.22, 2.25 and 2.37 Å; nearest metal Zn at 3.00 Å", "moved_from_there_Å": 0.04, "initial-state_shift_in_r²SCAN_eV": 0.49, "of_which_the_change_from_the_perfect_film_eV": 0.34, "shift_with_the_hole_eV": {"r²SCAN": 0.28, "LAK": 0.29, "HSE06": 0.28}}], "other_atoms_within_4_Å": {"columns": "the atom (and its neighbours), its distance from the defect in Å, its initial-state shift in r²SCAN, and the change in that from the perfect film, in eV", "rows": ["In 21 (4 O and 1 H, was 5 O) 2.08 0.31 0.49", "In 16 (5 O, was 6 O) 2.63 0.12 0.27", "O 77 (In2Zn) 2.67 -0.33 0.19", "Ga 28 (5 O) 2.69 -0.08 0.12", "O 86 (In2GaZn) 2.83 0.05 0.29", "O 141 (In3Zn) 2.91 0.14 0.10", "O 147 (InGa2Zn) 3.03 0.43 0.13", "O 78 (In2Zn) 3.13 -0.05 0.18", "O 115 (Ga2Zn) 3.13 -0.45 0.11", "Ga 25 (4 O) 3.21 0.32 0.15", "O 127 (GaZn3) 3.25 0.08 0.12", "Zn 56 (4 O) 3.35 -0.13 0.14", "O 130 (In2Zn2) 3.35 -0.12 0.10", "O 148 (InGa2) 3.38 0.00 0.12", "O 158 (In2Zn2) 3.43 0.06 0.04", "O 152 (InZn2) 3.48 -0.17 0.16", "O 79 (In2Zn) 3.49 -0.19 0.15", "Zn 52 (4 O) 3.55 0.31 0.11", "In 1 (4 O) 3.59 0.12 0.05", "Zn 48 (4 O) 3.82 0.06 0.04", "O 120 (In2Zn) 3.83 0.37 0.12", "O 76 (InZn2) 3.87 -0.02 0.06", "Zn 60 (4 O) 3.95 0.03 0.03", "O 90 (In2GaZn) 3.99 0.02 0.04"]}, "initial-state_shifts_in_r²SCAN_of_the_cell's_89_O": {"mean_change_from_the_perfect_film_of_the_16_within_4_Å_eV": 0.15, "greatest_eV": {"here": 0.74, "at_the_same_sites_in_the_perfect_film": 0.71}, "number_over_+0.8_eV": {"here": 0, "at_the_same_sites_in_the_perfect_film": 0}}, "rough_addition_to_the_shifts_beside_the_defect_if_it_were_alone,_with_no_background_or_free_carriers,_as_a_point_charge_in_the_film's_calculated_static_permittivity_eV": 0.18, "mean_seconds_for_one_hole_on_16_vCPUs,_with_the_last_two_starting_from_r²SCAN's_orbitals": {"the start in PBEsol": 269, "r²SCAN": 402, "LAK": 512, "HSE06": 2761}, "run_times": ["r²SCAN ground state, with core levels and field gradients, in VASP, 2 runs (162 atoms): 574 to 637 s each on 16 vCPUs (Intel Xeon).", "single points with a core hole in r²SCAN, then LAK, then HSE06, in VASP, 2 runs (162 atoms): 3,700 to 4,192 s each on 16 vCPUs (AMD EPYC, Intel Xeon).", "LAK ground state, with core levels and field gradients, in VASP (162 atoms): 655 s on 16 vCPUs (AMD EPYC).", "HSE06 ground state, with core levels and field gradients, in VASP (162 atoms): 3,016 s on 16 vCPUs (AMD EPYC)."]}